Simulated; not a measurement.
{"what": "Decomposition of CH2CO in the gas", "formula": "C2H2O", "about": "The first step by which one uncharged molecule falls into two, in the gas, which competes with atomic layer deposition. Routes of several steps, chains of radicals, reactions between molecules and those on surfaces weren't searched, and any of them can be far faster. The molecule is a precursor, a co-reactant or a possible by-product of a cycle that deposits a conductor, and may never have been made. Formulas show which atoms are joined, and no multiple bonds.", "method": {"program": "The DFT code, in Gaussian basis sets, with all electrons and scalar relativity (X2C), but for the values that are marked as in plane waves.", "search": "The learned potential OrbMol-v2 searched each species' shapes, conformers and spins. It also ranked the breaking of every bond outside a ring, and the usual eliminations, in which an atom or group moves through a ring of up to six to another that then leaves. It sought the saddles of up to six with low products. DFT followed the loss of each ligand from a metal, and what the potential found likeliest of the rest. Retro-ene steps, those that break two bonds of a ring, and most within one alkyl group weren't searched.", "structures": "The lowest few forms of each low spin, and the saddles, were relaxed in PBE0-D3(BJ), which also gave the harmonic vibrations. That used x2c-TZVPPall on C and H, and the energies' basis on other atoms.", "energies": "Single points on those structures, each with a search for lower electronic states, in x2c-TZVPPall (quadruple zeta from K on) with added diffuse functions, and with no counterpoise correction. Open shells are unrestricted, and so is a singlet where that lowers it. Each species has the spin that is lowest in ωB97M-V, which is the main method, and a saddle has the molecule's. ωB97M(2) is a double hybrid, which can fail badly for a partly filled d shell.", "CCSD(T)": "On restricted Hartree–Fock orbitals, in x2c-TZVPPall, plus MP2's change on going to x2c-QZVPPall with added diffuse functions. Hf to Hg instead have cc-pwCVTZ-PP and cc-pwCVQZ-PP, with core potentials. The valence is correlated, with any shells just under it. It isn't extrapolated to a complete basis.", "plane_waves": "Four functionals that are used on metals' surfaces are shown for comparison, and enter no rate. They are PAW single points on the same structures and spins, with 10 Å or more between periodic images, and cutoffs centred on 510 or 570 eV. RPBE has no dispersion, and optB88-vdW is close kin to rev-vdW-DF2, so their agreement shows little.", "thermal_terms": "An ideal gas of rigid rotors with unscaled harmonic vibrations, in one conformer. The entropy of modes under about 100 cm⁻¹ is damped by Grimme's formula. All the methods share these terms, and the spin–orbit shift.", "charges_and_bond_orders": "Intrinsic charges come from the DFT code's own form of intrinsic atomic orbitals, and bond orders are Wiberg–Mayer indices in similar orbitals.", "rates": "A channel with a saddle has transition-state theory's rate, with no tunnelling. One without is a rough ceiling, as no path was calculated: the equilibrium constant, times the rate at which its products would rejoin at every collision of hard spheres 5 Å across. That ceiling and kT/h cap every channel. A barrier to rejoining, a change of spin or the need to line up can make the real rate lower by powers of ten. Each is then slowed to 100 Pa of N2 by Lindemann and Hinshelwood's formula, with strong collisions and harmonic states. They're forward rates alone, and an error of 10 kJ/mol changes one 8-fold at 300 °C. The shared entropies' error can be tenfold too, and isn't in the spread."}, "check_against_measurements": "On 36 measured main-group bond enthalpies (nearly all to H, halogens or alkyls, and none of them to Ga or In), ωB97M-V is off by a mean of 10 kJ/mol (3.1%), and passes the marks that were set beforehand. Those had too few cases like this molecule's fastest channel to check it. Against 5 measured rates of silanes' and aluminium alkyls' eliminations at high pressure, the rates were off by a mean factor of 18.1 in ωB97M-V, 19.8 in PBE0-D3(BJ) and 86.0 in r²SCAN-D4. As free-energy barriers, in ωB97M-V, 8 differences between them of over 0.2 eV (0.68 on average) were 29% off, and 100% had the right sign. So ωB97M-V missed our pass mark (tenfold, with differences under 50% off and 85% right in sign). No transition metal's rate was checked, nor the slowing at low pressure.", "searched": {"starts_of_the_molecule": 16, "channels_ranked_by_the_learned_potential": 3, "saddles_sought": 0, "saddles_that_it_found": 0}, "doubts": ["A molecule with a ring or a multiple bond often falls apart fastest by a shift of hydrogen, a retro-ene step or its ring's opening, which the total lacks.", "Some of these results are doubtful; see the notes after them."], "channels": [{"reaction": "CH2CO → CH2 + CO", "how": "a covalent bond breaks", "products_less_the_molecule": {"enthalpy_at_298_K_kJ_per_mol": {"ωB97M-V": 337.6, "PBE0-D3(BJ)": 358.0, "r²SCAN-D4": 346.5, "ωB97M(2)": 330.1, "CCSD(T)": 319.5}, "agreement": "They agree on its sign, and span 38 kJ/mol, or 11% of ωB97M-V's.", "the_same_in_plane_waves": {"rev-vdW-DF2": 369.7, "r²SCAN+rVV10": 346.7, "optB88-vdW": 358.8, "RPBE": 344.7}, "PBE0-D3(BJ)_entropy_at_298_K_and_1_bar_J_per_mol_K": 151}, "spin": "Reaching the products' lowest spins needs a change of spin, whose crossing wasn't calculated.", "ceiling_on_the_forward_rate_at_300_°C": {"log10_per_s_in_100_Pa_of_N2": {"ωB97M-V": -17.1, "PBE0-D3(BJ)": -18.8, "r²SCAN-D4": -17.9, "ωB97M(2)": -16.5, "CCSD(T)": -15.6}, "in_ωB97M-V": {"at_high_pressure": {"log10_per_s": -12.7, "Arrhenius_energy_kJ_per_mol": 337, "log10_of_the_prefactor_per_s": 18.0}, "log10_of_the_share_of_10_Pa_of_this_reactant_that_this_step_alone_would_split_at_equilibrium": -9.4}}}], "these_channels_together": {"conditions": "10 Pa of the vapour in 100 Pa of N2. In ωB97M-V at 300 °C the fastest is CH2CO → CH2 + CO, which has only a ceiling. It's for single molecules, with no oligomer counted.", "fastest_of_them_at_300_°C": "the same in every method", "log10_of_the_ceiling_on_the_forward_rate_per_s": {"100 °C": {"ωB97M-V": -33.1, "PBE0-D3(BJ)": -35.8, "r²SCAN-D4": -34.3, "ωB97M(2)": -32.1, "CCSD(T)": -30.7}, "200 °C": {"ωB97M-V": -23.4, "PBE0-D3(BJ)": -25.5, "r²SCAN-D4": -24.3, "ωB97M(2)": -22.6, "CCSD(T)": -21.6}, "300 °C": {"ωB97M-V": -17.1, "PBE0-D3(BJ)": -18.8, "r²SCAN-D4": -17.9, "ωB97M(2)": -16.5, "CCSD(T)": -15.6}, "400 °C": {"ωB97M-V": -12.7, "PBE0-D3(BJ)": -14.2, "r²SCAN-D4": -13.4, "ωB97M(2)": -12.2, "CCSD(T)": -11.5}}, "spread_across_methods_in_powers_of_ten": {"100 °C": 5.1, "200 °C": 3.9, "300 °C": 3.2, "400 °C": 2.7}, "°C_at_which_the_ceiling_on_the_forward_rate_reaches_0.01_per_s": {"ωB97M-V": "over 800", "PBE0-D3(BJ)": "over 800", "r²SCAN-D4": "over 800", "ωB97M(2)": "over 800", "CCSD(T)": "over 800"}, "°C_at_which_CH2CO → CH2 + CO_alone_would_split_1%_of_10_Pa_of_its_reactant_at_equilibrium": {"ωB97M-V": "over 800", "PBE0-D3(BJ)": "over 800", "r²SCAN-D4": "over 800", "ωB97M(2)": "over 800", "CCSD(T)": 770}}, "species": [{"species": "CH2CO", "spin_in_ωB97M-V": "singlet", "in_PBE0-D3(BJ)": {"bond_lengths_Å": {"C–H": [1.08], "C–C": [1.31], "C–O": [1.16]}, "dipole_moment_D": 1.48, "highest_filled_level_eV": -7.14, "orbital_gap_eV": 6.19, "zero_point_energy_kJ_per_mol": 83.3, "entropy_at_298_K_J_per_mol_K": 241, "atoms_Å": "C 0.000 0.000 0.000; H 0.472 -0.919 0.310; H -1.071 0.066 -0.116; C 0.737 1.052 -0.238; O 1.390 1.983 -0.449"}}, {"species": "CH2", "spin_in_ωB97M-V": "triplet", "other_low_spins'_electronic_energies_over_it_kJ_per_mol": {"broken-symmetry singlet": {"ωB97M-V": 35.9, "PBE0-D3(BJ)": 34.4, "r²SCAN-D4": 33.6, "ωB97M(2)": 41.3}}, "in_PBE0-D3(BJ)": {"bond_lengths_Å": {"C–H": [1.08]}, "atoms_Å": "C 0.000 0.000 0.000; H 0.621 0.797 0.376; H 0.183 -0.994 -0.375"}}, {"species": "CO", "spin_in_ωB97M-V": "singlet", "in_PBE0-D3(BJ)": {"bond_lengths_Å": {"C–O": [1.12]}, "atoms_Å": "C 0.000 0.000 0.000; O -1.112 0.001 -0.160"}}], "relaxed_again_in_plane_waves": {"method": "From the same search, relaxed in rev-vdW-DF2 with the spin held, and with vibrations by finite differences. Its entropy is harmonic, at 1 bar, with softer modes raised to 50 cm⁻¹.", "species": [{"species": "CH2CO", "in_rev-vdW-DF2": {"spin": "singlet", "entropy_at_298_K_J_per_mol_K": 243, "wavenumbers_cm⁻¹_(imaginary_as_negative)": "421 498 558 948 1138 1358 2160 3099 3189"}}]}, "notes_on_the_results": {"doubts": ["The fastest channel, CH2CO → CH2 + CO, needs a change of spin, so its real rate may be lower by many powers of ten."]}, "run_times": ["search over shapes, conformers and spins, with the learned potential OrbMol-v2, 3 runs (2 to 5 atoms): 9 to 19 s each on 4 vCPUs (AMD EPYC, Intel Xeon).", "rev-vdW-DF2 relaxations and vibrations in plane waves, in the DFT code (5 atoms): 275 s on 8 vCPUs (AMD EPYC).", "single points in four functionals in plane waves, in the DFT code, 4 runs (2 to 5 atoms): 57 to 78 s each on 8 vCPUs (AMD EPYC).", "PBE0-D3(BJ) relaxations and vibrations, in the DFT code, 3 runs (2 to 5 atoms): 9 to 45 s each on 4 vCPUs (AMD EPYC).", "single points in four functionals, with PBE0's charges and bond orders, in the DFT code, 4 runs (2 to 5 atoms): 7 to 24 s each on 4 vCPUs (AMD EPYC).", "survey of the ways to fall apart, with the learned potential OrbMol-v2 (5 atoms): 35 s on 4 vCPUs (Intel Xeon).", "CCSD(T) in a triple-zeta basis, and MP2 in a quadruple-zeta one, in the DFT code, 3 runs (2 to 5 atoms): 4 to 7 s each on 4 vCPUs (AMD EPYC)."]}